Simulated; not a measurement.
{"formula": "HfZrMnSi2", "space_group": "C2/m", "property": "magnetic moments under pressure", "method": {"name": "r²SCAN, from cells of slightly less and more volume with the shape and atoms relaxed, at 0 K", "program": "dft", "known_error": "In our tests of r²SCAN on three strongly magnetic metals, the net moment's fall with pressure was within 12% of the measured one in two of them, but three times too small in YFe₂, and in 29 crystals whose d ln m/d ln V was 1 or more, another meta-GGA found no magnetic order in half, and typically differed by a factor of two in the rest."}, "notes": ["The values leave out spin–orbit coupling.", "The remaining notes are on the crystal's structure and ground state.", "r²SCAN can give a metal moments that are too large, or that the real one lacks, and can choose the wrong order."], "structure": {"cell": {"a": 10.312, "b": 3.826, "c": 9.523, "beta": 118.71}, "sites": [["Hf", "4i", -0.0071, 0, 0.3234], ["Zr", "4i", 0.193, 0, 0.1065], ["Mn", "4i", 0.2783, 0, 0.6259], ["Si", "4i", 0.369, 0, 0.4331], ["Si", "4i", 0.484, 0, 0.118]], "relaxed_in": "r²SCAN", "starting_structure": "a calculated one from the Open Quantum Materials Database"}, "values": {"log_moment_slope_with_log_volume": 1.89, "hydrostatic_bulk_modulus_GPa": 136}, "ground_state": {"method": "r²SCAN", "program": "dft", "energy_above_hull_meV_per_atom": 44, "magnetic_order": "antiferromagnetic"}, "notes_on_the_results": {"notes": ["With 2% less and more volume (steps of 0.02 in ln V), and the shape and atoms relaxed, in the same magnetic order, the pressure changes by +2.80 and −2.63 GPa, which is a bulk modulus of 136 GPa. Each 1% of volume changes a by 0.35%, b by 0.40% and c by 0.28%, and the angles too.", "The integral of the spin density's size, which is 0.72 μB per atom, changes by −4.07% when squeezed and by +3.47% when stretched, so d ln m/d ln V is 1.89."]}, "run_times": {"this_property": ["r²SCAN relaxation in a fixed cell, 9 runs (20 atoms, 270 k-points, spin-polarised): from 65 s (3 steps) to 92 s (5 steps) on 16 vCPUs (AMD EPYC), summing to 11 min."]}}